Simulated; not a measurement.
{"formula": "NpBr2Cl3", "space_group": "Imm2", "property": "Mössbauer parameters", "of": {"nucleus": "237Np"}, "method": {"name": "r²SCAN+rVV10", "program": "dft", "known_error": "In our tests its isomer shifts missed 6 measured ones by 6 mm/s on average, of a range of 92."}, "notes": ["The parameters are for atoms at rest. They are calculated with harder PAW data than usual. Velocities are for the γ ray of 59.54 keV. The coupling is eQVzz, for the ground level's tabulated quadrupole moment Q of +3886 mb (Stone, IAEA, INDC(NDS)-0833, 2021).", "The isomer shift is against NpAl₂, from the density at the nucleus by a straight line that is fitted to the measured shifts of 6 sites. So few sites, of which only one is in a metal, make the known error itself unsure. The one of Np(VI) was missed by 16 mm/s when it was left out of the fit. We haven't compared this nucleus's calculated couplings with measured ones.", "Spin–orbit coupling is left out, which can move the gradients at and beside Np. In our tests it moved some heavy elements' by next to nothing, and Bi's in Bi₂Se₃ by over half.", "The gradients are those of the magnetic state, whose order, uneven filling of the orbitals or slight distortion can give a site a gradient or an asymmetry that the structure's symmetry forbids.", "The remaining notes are on the crystal's structure and ground state.", "A partly filled 5f shell has several states in r²SCAN, and a calculation can end in one that is up to 0.1 eV per atom above the lowest, with another gap and another ranking of the magnetic orders.", "The ground state's moments on neptunium are the spins alone, without the orbital moments that spin–orbit coupling brings. The real moments on neptunium, and their order, may be quite different, or they may vanish.", "r²SCAN puts the filled 5f levels of neptunium too high and the empty ones too low, so the real gap may be much wider than r²SCAN's, as it was by 1.5 to 2 eV in our tests of three dioxides.", "r²SCAN+rVV10 can choose the wrong magnetic order, or give one to a crystal that really has none."], "values": {"sites": {"Np": {"isomer_shift_mm_per_s": -20, "quadrupole_coupling_mm_per_s": null}}}, "structure": {"cell": {"a": 5.363, "b": 7.304, "c": 12.014}, "sites": [["Np", "2a", 0, 0, 0], ["Br", "4d", 0, 0.2516, 0.1551], ["Cl", "2b", 0, 0.5, 0.4973], ["Cl", "4d", 0, 0.242, 0.8579]], "relaxed_in": "r²SCAN+rVV10", "starting_structure": "a calculated one from the Alexandria database"}, "ground_state": {"method": "r²SCAN+rVV10", "program": "dft", "energy_above_hull_meV_per_atom": 138, "magnetic_order": "antiferromagnetic"}, "notes_on_the_results": {"notes": ["At Np the calculation gives a quadrupole coupling eQVzz of +40.13 mm/s, from Vzz = +20.5 along a (towards a neighbouring Cl) and η = 0.40, with Vzz in 10²¹ V/m².", "No quadrupole coupling is given as a value, since the f shell may be partly filled, and this calculation can't be relied on for which of its orbitals are filled.", "No hyperfine field is given, since at Np it usually comes mostly from the 5f electrons' orbital moment, which needs spin–orbit coupling."]}, "run_times": {"this_property": ["r²SCAN+rVV10 single point with electric field gradients, with its SCF unconverged (12 atoms, 84 k-points, spin-polarised, 800 eV cutoff): 25 min on 16 vCPUs (Intel Xeon).", "r²SCAN+rVV10 single point with electric field gradients (12 atoms, 84 k-points, spin-polarised, 800 eV cutoff): 18 min on 16 vCPUs (Intel Xeon).", "Together these used 11 vCPU-hours."]}}